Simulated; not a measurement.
{"material": "amorphous La₂Si₂O₇ on SiGe", "family": "amorphous insulators on silicon, germanium and other cubic channels", "design": {"channel": "SiGe", "host": "Si", "guest": "La", "share": 0.5, "nitrogen": 0}, "what": "one periodic stack of amorphous La₂Si₂O₇ and SiGe(001), with two interfaces", "formula": "La22Ge44O93Si66", "method": "A stack is periodic, with two abrupt interfaces on SiGe(001), and has no native oxide, interlayer, hydrogen or fixed charge. The insulator has just enough extra anions to take the electrons of the faces' cut bonds. The channel is an unstrained, ordered cell of eight atoms, and not a random alloy. The insulator was melted and quenched between the faces by the learned potential PET-MAD, with every mass set to 25 u, under restraints that keep the channel whole, its back bonds free of anions, the anions apart and the film unpolarised. Then r²SCAN relaxed it for up to about eight steps at one k-point, with the channel's inner planes held, and lined up the two sides by the potentials at their atoms. The insulator's edges are medians over 6 cells of the glass alone, which PET-MAD quenched and r²SCAN relaxed. They are from PBE0 with 1/ε∞ of exact exchange, in one snapshot of PET-MAD's zero-point and 300 K vibrations. The channel's edges are HSE06's at r²SCAN's lattice, with the valence edge raised as spin–orbit coupling raises r²SCAN's. The code is our DFT code, but for the channel's lattice and spin–orbit shift and the glass's ε∞, which are VASP's.", "check_against_measurements": {"summary": "This method failed its check, against internal photoemission from one group on 12 channels and photoemission from seven groups on silicon. Between channels, a change in the insulator's conduction edge over the channel's valence edge was 0.68 eV off (root mean square), where 0.5 was allowed and predicting no change gives 0.70. A change of insulator was 0.69 eV off for electrons, against 0.64, and 0.87 for holes, against 0.92. Without silica, both were about twice as far off as predicting no change. Against internal photoemission, the conduction edges of insulators other than silica lay 0.5 eV too low on silicon, on average, and 0.5 eV too high on germanium. Barriers for holes were 0.7 eV too high on average, and Al₂O₃'s and HfO₂'s on silicon 0.9 to 2.3 eV too high. Nine of the alloy channels weren't compared, SiGe among them. The channel's gap, which the barrier for electrons subtracts, is unchecked, as are the density, the permittivity and the bonds.", "properties": {}}, "caveats": ["The potential feels no long-range field, and it sets where the ions near the interface end up, and so the interface's dipole. Melting eight pairs again in r²SCAN moved their mean barriers by up to 0.7 eV, and the standard errors leave that out.", "A stack has a gap if r²SCAN gives it over 0.3 eV at its one k-point. The others are averaged in, and the mean is unsound if they are the majority.", "By our own rule, a cell is partly crystallised if its cations' strongest Bragg peak is over half a perfect crystal's. Glassy ones have 0.15 to 0.4 of it, and some lie between.", "The hybrid's gaps of these glasses can miss those of real films by about 2 eV either way. Silica's is 9.9 eV against a measured 8.9 (Afanas'ev and Stesmans, 2000)."], "this_stack": {"electron_barrier_ev": 3.53, "hole_barrier_ev": 2.344, "r2scan_gap_at_one_k_point_ev": 0.354}, "mean_of_all_stacks": {"electron_barrier_ev": 2.935, "hole_barrier_ev": 2.938, "percent_with_a_gap": 80.0}, "partly_crystallised": false, "strongest_bragg_peak_of_the_cations": 0.192, "mean_atom_of_the_channel_faces": {"bonds_to_insulator_anions": 1.875, "bonds_to_insulator_cations": 0.0, "bonds_along_the_face": 0.125, "share_with_under_four_bonds": 0.0}, "largest_force_left_ev_angstrom": 0.089, "quench_ps": 13.8, "structure_from_learned_potential": {"lattice_angstrom": [[11.106, 0.0, 0.0], [0.0, 11.106, 0.0], [0.0, 0.0, 32.701]], "sites_fractional": [["Si", 0.0323, 0.0181, 0.4237], ["Ge", 0.2417, 0.229, 0.4157], ["Si", 0.0431, 0.5309, 0.4252], ["Ge", 0.2011, 0.6919, 0.4184], ["Si", 0.5214, 0.0026, 0.4238], ["Ge", 0.7149, 0.237, 0.4219], ["Si", 0.5121, 0.5194, 0.4235], ["Ge", 0.7193, 0.7367, 0.426], ["Si", 0.1209, 0.3789, 0.3809], ["Ge", 0.384, 0.1086, 0.3792], ["Si", 0.1205, 0.8673, 0.3822], ["Ge", 0.3734, 0.6213, 0.3798], ["Si", 0.6111, 0.3791, 0.3795], ["Ge", 0.8792, 0.1247, 0.3856], ["Si", 0.6173, 0.8689, 0.3786], ["Ge", 0.8788, 0.6239, 0.3874], ["Si", 0.9994, 0.2494, 0.3407], ["Ge", 0.2447, 0.9928, 0.3391], ["Si", 0.9966, 0.7468, 0.3405], ["Ge", 0.2475, 0.4968, 0.3378], ["Si", 0.4986, 0.2467, 0.3385], ["Ge", 0.7493, 1.0, 0.3409], ["Si", 0.4974, 0.7464, 0.3381], ["Ge", 0.7497, 0.5014, 0.3413], ["Si", 0.1223, 0.125, 0.2972], ["Ge", 0.3778, 0.375, 0.2972], ["Si", 0.1223, 0.625, 0.2972], ["Ge", 0.3778, 0.875, 0.2972], ["Si", 0.6223, 0.125, 0.2972], ["Ge", 0.8778, 0.375, 0.2972], ["Si", 0.6223, 0.625, 0.2972], ["Ge", 0.8778, 0.875, 0.2972], ["Si", 0.0027, 0.0, 0.2547], ["Ge", 0.2472, 0.25, 0.2547], ["Si", 0.0027, 0.5, 0.2547], ["Ge", 0.2472, 0.75, 0.2547], ["Si", 0.5027, 0.0, 0.2547], ["Ge", 0.7472, 0.25, 0.2547], ["Si", 0.5027, 0.5, 0.2547], ["Ge", 0.7472, 0.75, 0.2547], ["Si", 0.1223, 0.375, 0.2123], ["Ge", 0.3778, 0.125, 0.2123], ["Si", 0.1223, 0.875, 0.2123], ["Ge", 0.3778, 0.625, 0.2123], ["Si", 0.6223, 0.375, 0.2123], ["Ge", 0.8778, 0.125, 0.2123], ["Si", 0.6223, 0.875, 0.2123], ["Ge", 0.8778, 0.625, 0.2123], ["Si", 0.0027, 0.25, 0.1698], ["Ge", 0.2472, 0.0, 0.1698], ["Si", 0.0027, 0.75, 0.1698], ["Ge", 0.2472, 0.5, 0.1698], ["Si", 0.5027, 0.25, 0.1698], ["Ge", 0.7472, 0.0, 0.1698], ["Si", 0.5027, 0.75, 0.1698], ["Ge", 0.7472, 0.5, 0.1698], ["Si", 0.1223, 0.125, 0.1274], ["Ge", 0.3778, 0.375, 0.1274], ["Si", 0.1223, 0.625, 0.1274], ["Ge", 0.3778, 0.875, 0.1274], ["Si", 0.6223, 0.125, 0.1274], ["Ge", 0.8778, 0.375, 0.1274], ["Si", 0.6223, 0.625, 0.1274], ["Ge", 0.8778, 0.875, 0.1274], ["Si", 0.0065, 0.9999, 0.0841], ["Ge", 0.2493, 0.2485, 0.0831], ["Si", 0.0067, 0.4976, 0.0838], ["Ge", 0.2481, 0.752, 0.0818], ["Si", 0.5042, 0.0014, 0.0827], ["Ge", 0.7503, 0.2467, 0.0828], ["Si", 0.4996, 0.5063, 0.0864], ["Ge", 0.7489, 0.749, 0.0852], ["Si", 0.1229, 0.3726, 0.0389], ["Ge", 0.3904, 0.1355, 0.0389], ["Si", 0.1257, 0.8823, 0.0382], ["Ge", 0.3938, 0.6369, 0.0401], ["Si", 0.6156, 0.3794, 0.0461], ["Ge", 0.8923, 0.1263, 0.0394], ["Si", 0.6288, 0.8743, 0.0414], ["Ge", 0.8859, 0.6285, 0.0436], ["Si", 0.031, 0.2283, 0.9929], ["Ge", 0.2481, 0.0252, 0.9961], ["Si", 0.9824, 0.7701, 0.999], ["Ge", 0.2773, 0.4886, 0.0024], ["Si", 0.4902, 0.2889, 0.9973], ["Ge", 0.7775, 0.979, 0.9999], ["Si", 0.543, 0.7347, 0.9945], ["Ge", 0.7358, 0.5122, 0.0063], ["O", 0.0465, 0.5157, 0.9068], ["O", 0.5102, 0.1776, 0.8841], ["O", 0.1944, 0.8823, 0.5057], ["O", 0.9036, 0.963, 0.8249], ["O", 0.966, 0.0561, 0.5934], ["O", 0.1702, 0.6641, 0.5412], ["O", 0.3384, 0.3317, 0.7231], ["La", 0.3326, 0.3229, 0.5922], ["O", 0.8835, 0.6982, 0.8553], ["Si", 0.0838, 0.4182, 0.7834], ["O", 0.3749, 0.2659, 0.8246], ["Si", 0.8652, 0.0016, 0.8727], ["La", 0.0788, 0.4649, 0.5411], ["O", 0.1971, 0.1191, 0.8533], ["O", 0.5332, 0.6527, 0.661], ["O", 0.0922, 0.0884, 0.5275], ["La", 0.8075, 0.342, 0.6057], ["O", 0.0034, 0.2797, 0.567], ["O", 0.499, 0.7904, 0.9518], ["Si", 0.7988, 0.1164, 0.6756], ["O", 0.0277, 0.4929, 0.4718], ["La", 0.3027, 0.0131, 0.6457], ["Si", 0.3842, 0.3569, 0.4912], ["O", 0.8109, 0.6861, 0.6629], ["O", 0.6602, 0.5188, 0.8059], ["O", 0.2323, 0.1613, 0.7731], ["Si", 0.2935, 0.7365, 0.7125], ["O", 0.0339, 0.3574, 0.7419], ["La", 0.8191, 0.4942, 0.7519], ["Si", 0.8946, 0.5691, 0.6531], ["O", 0.4246, 0.1848, 0.6338], ["O", 0.2142, 0.4821, 0.7741], ["O", 0.1714, 0.1867, 0.6962], ["O", 0.4433, 0.4618, 0.4623], ["O", 0.2863, 0.402, 0.5244], ["O", 0.3955, 0.4481, 0.6522], ["La", 0.5388, 0.2916, 0.6801], ["Si", 0.2958, 0.1427, 0.8179], ["La", 0.1548, 0.6684, 0.8123], ["Si", 0.4201, 0.7558, 0.5806], ["La", 0.4158, 0.6461, 0.8945], ["O", 0.7899, 0.4486, 0.9609], ["O", 0.2411, 0.5604, 0.9535], ["O", 0.7023, 0.2975, 0.471], ["O", 0.3908, 0.1055, 0.7132], ["La", 0.1809, 0.4542, 0.6873], ["O", 0.5454, 0.827, 0.5852], ["La", 0.4397, 0.4628, 0.7819], ["Si", 0.5445, 0.6538, 0.7117], ["O", 0.6271, 0.6182, 0.8784], ["La", 0.7648, 0.7956, 0.8156], ["O", 0.974, 0.2738, 0.9503], ["O", 0.1772, 0.4595, 0.6102], ["O", 0.7421, 0.8077, 0.4719], ["O", 0.7081, 0.3339, 0.5483], ["O", 0.4349, 0.6107, 0.5925], ["Si", 0.0686, 0.9531, 0.5113], ["Si", 0.2527, 0.7487, 0.5121], ["La", 0.6335, 0.9125, 0.5201], ["O", 0.7937, 0.9712, 0.6805], ["O", 0.7245, 0.1851, 0.7126], ["O", 0.6036, 0.4454, 0.6234], ["O", 0.9242, 0.5408, 0.6047], ["O", 0.8744, 0.1511, 0.8719], ["O", 0.4934, 0.2906, 0.516], ["Si", 0.9258, 0.9147, 0.5869], ["O", 0.1388, 0.1375, 0.9773], ["La", 0.5147, 0.9556, 0.7464], ["O", 0.1919, 0.1553, 0.597], ["O", 0.6229, 0.1069, 0.4263], ["O", 0.4065, 0.651, 0.7324], ["Si", 0.3819, 0.8863, 0.8282], ["O", 0.0357, 0.6981, 0.9582], ["La", 0.9625, 0.1528, 0.7979], ["O", 0.5716, 0.2441, 0.9606], ["O", 0.004, 0.0407, 0.7386], ["Si", 0.495, 0.5383, 0.6317], ["Si", 0.4344, 0.2938, 0.8714], ["La", 0.5434, 0.995, 0.9192], ["O", 0.4877, 0.9417, 0.4655], ["O", 0.6143, 0.6145, 0.4368], ["O", 0.6432, 0.6311, 0.9823], ["O", 0.7606, 0.4254, 0.8768], ["O", 0.6101, 0.7818, 0.7185], ["O", 0.8601, 0.7192, 0.7565], ["Si", 0.0638, 0.1481, 0.5729], ["Si", 0.1271, 0.6179, 0.9284], ["O", 0.3907, 0.0306, 0.8126], ["Si", 0.6871, 0.2023, 0.7623], ["O", 0.5214, 0.4118, 0.8597], ["O", 0.9853, 0.8775, 0.5423], ["O", 0.9818, 0.8272, 0.6212], ["O", 0.7821, 0.9007, 0.5824], ["La", 0.1692, 0.9302, 0.8944], ["O", 0.0221, 0.607, 0.6758], ["O", 0.9943, 0.5298, 0.794], ["O", 0.1091, 0.9767, 0.6718], ["O", 0.67, 0.0655, 0.7775], ["O", 0.0824, 0.3262, 0.8228], ["O", 0.3841, 0.3818, 0.9828], ["O", 0.1308, 0.1223, 0.4317], ["O", 0.3567, 0.8624, 0.6997], ["O", 0.2543, 0.6549, 0.6734], ["O", 0.7235, 0.0467, 0.9553], ["La", 0.8322, 0.6146, 0.9121], ["O", 0.6526, 0.111, 0.521], ["O", 0.3029, 0.9813, 0.9479], ["O", 0.4193, 0.8672, 0.8757], ["O", 0.941, 0.1615, 0.6734], ["O", 0.3118, 0.8226, 0.605], ["O", 0.1776, 0.7458, 0.7426], ["O", 0.5668, 0.2833, 0.757], ["O", 0.5986, 0.5266, 0.7259], ["La", 0.7624, 0.2609, 0.9261], ["O", 0.8398, 0.4499, 0.6748], ["Si", 0.6498, 0.4908, 0.8541], ["La", 0.9655, 0.8129, 0.7084], ["La", 0.1167, 0.3083, 0.8929], ["Si", 0.0537, 0.0912, 0.6957], ["O", 0.3192, 0.3418, 0.8964], ["O", 0.9726, 0.9535, 0.9022], ["La", 0.139, 0.6885, 0.6142], ["Si", 0.2872, 0.197, 0.7283], ["O", 0.1889, 0.7081, 0.8956], ["O", 0.3879, 0.7609, 0.5316], ["O", 0.997, 0.96, 0.4674], ["O", 0.7237, 0.1736, 0.638], ["O", 0.4784, 0.8249, 0.7984], ["O", 0.7291, 0.9448, 0.8776], ["O", 0.3161, 0.2631, 0.4615], ["O", 0.7996, 0.277, 0.781], ["La", 0.6838, 0.8279, 0.6417], ["O", 0.2384, 0.8601, 0.8264], ["Si", 0.6416, 0.2536, 0.515], ["O", 0.8736, 0.8541, 0.9814], ["O", 0.2711, 0.6939, 0.4671], ["O", 0.3511, 0.6022, 0.8326]]}, "structure_after_r2scan": {"lattice_angstrom": [[11.106, 0.0, 0.0], [0.0, 11.106, 0.0], [0.0, 0.0, 32.701]], "sites_fractional": [["Si", 0.0256, 0.0187, 0.4261], ["Ge", 0.2355, 0.228, 0.4192], ["Si", 0.0397, 0.5331, 0.4265], ["Ge", 0.1965, 0.6948, 0.4208], ["Si", 0.5145, 0.0014, 0.4253], ["Ge", 0.705, 0.2363, 0.4251], ["Si", 0.5036, 0.5179, 0.4256], ["Ge", 0.7093, 0.7356, 0.4307], ["Si", 0.1184, 0.379, 0.3817], ["Ge", 0.3786, 0.1113, 0.3797], ["Si", 0.1162, 0.8688, 0.3839], ["Ge", 0.3693, 0.6247, 0.3816], ["Si", 0.6066, 0.3782, 0.3813], ["Ge", 0.8736, 0.1269, 0.3878], ["Si", 0.6159, 0.8684, 0.3792], ["Ge", 0.8733, 0.625, 0.3874], ["Si", 0.9975, 0.2479, 0.3418], ["Ge", 0.242, 0.991, 0.3401], ["Si", 0.9949, 0.7473, 0.3411], ["Ge", 0.247, 0.4964, 0.3388], ["Si", 0.4975, 0.246, 0.3393], ["Ge", 0.7482, 0.9995, 0.3418], ["Si", 0.4962, 0.7453, 0.3392], ["Ge", 0.7455, 0.4996, 0.3423], ["Si", 0.1223, 0.125, 0.2972], ["Ge", 0.3778, 0.375, 0.2972], ["Si", 0.1223, 0.625, 0.2972], ["Ge", 0.3778, 0.875, 0.2972], ["Si", 0.6223, 0.125, 0.2972], ["Ge", 0.8778, 0.375, 0.2972], ["Si", 0.6223, 0.625, 0.2972], ["Ge", 0.8778, 0.875, 0.2972], ["Si", 0.0027, 0.0, 0.2547], ["Ge", 0.2472, 0.25, 0.2547], ["Si", 0.0027, 0.5, 0.2547], ["Ge", 0.2472, 0.75, 0.2547], ["Si", 0.5027, 0.0, 0.2547], ["Ge", 0.7472, 0.25, 0.2547], ["Si", 0.5027, 0.5, 0.2547], ["Ge", 0.7472, 0.75, 0.2547], ["Si", 0.1223, 0.375, 0.2123], ["Ge", 0.3778, 0.125, 0.2123], ["Si", 0.1223, 0.875, 0.2123], ["Ge", 0.3778, 0.625, 0.2123], ["Si", 0.6223, 0.375, 0.2123], ["Ge", 0.8778, 0.125, 0.2123], ["Si", 0.6223, 0.875, 0.2123], ["Ge", 0.8778, 0.625, 0.2123], ["Si", 0.0027, 0.25, 0.1698], ["Ge", 0.2472, 0.0, 0.1698], ["Si", 0.0027, 0.75, 0.1698], ["Ge", 0.2472, 0.5, 0.1698], ["Si", 0.5027, 0.25, 0.1698], ["Ge", 0.7472, 0.0, 0.1698], ["Si", 0.5027, 0.75, 0.1698], ["Ge", 0.7472, 0.5, 0.1698], ["Si", 0.1223, 0.125, 0.1274], ["Ge", 0.3778, 0.375, 0.1274], ["Si", 0.1223, 0.625, 0.1274], ["Ge", 0.3778, 0.875, 0.1274], ["Si", 0.6223, 0.125, 0.1274], ["Ge", 0.8778, 0.375, 0.1274], ["Si", 0.6223, 0.625, 0.1274], ["Ge", 0.8778, 0.875, 0.1274], ["Si", 0.0052, 0.0011, 0.0846], ["Ge", 0.2466, 0.2494, 0.0845], ["Si", 0.0062, 0.4972, 0.0847], ["Ge", 0.2486, 0.7511, 0.0831], ["Si", 0.5034, 0.0008, 0.0843], ["Ge", 0.7509, 0.2465, 0.0843], ["Si", 0.4993, 0.5059, 0.0874], ["Ge", 0.7485, 0.7491, 0.0863], ["Si", 0.121, 0.3719, 0.0397], ["Ge", 0.3854, 0.1327, 0.0423], ["Si", 0.1253, 0.8801, 0.0401], ["Ge", 0.3927, 0.6366, 0.0414], ["Si", 0.6157, 0.3769, 0.0484], ["Ge", 0.8894, 0.1283, 0.0402], ["Si", 0.6287, 0.8761, 0.0432], ["Ge", 0.8826, 0.6257, 0.0451], ["Si", 0.0283, 0.2284, 0.9941], ["Ge", 0.2459, 0.0233, 0.9991], ["Si", 0.9798, 0.7696, 0.0028], ["Ge", 0.278, 0.4861, 0.0052], ["Si", 0.4874, 0.2816, 0.0021], ["Ge", 0.776, 0.9797, 0.0015], ["Si", 0.5422, 0.7372, 0.9976], ["Ge", 0.7318, 0.5104, 0.0084], ["O", 0.0481, 0.5201, 0.9098], ["O", 0.5265, 0.1993, 0.888], ["O", 0.179, 0.8884, 0.5083], ["O", 0.8903, 0.9598, 0.8291], ["O", 0.9444, 0.064, 0.5967], ["O", 0.1511, 0.6716, 0.5443], ["O", 0.3157, 0.3405, 0.7271], ["La", 0.3117, 0.3311, 0.5949], ["O", 0.8818, 0.7039, 0.8605], ["Si", 0.0671, 0.423, 0.7873], ["O", 0.3699, 0.2716, 0.8294], ["Si", 0.8539, 0.9946, 0.8768], ["La", 0.0597, 0.4716, 0.5435], ["O", 0.1951, 0.1271, 0.8589], ["O", 0.5128, 0.6596, 0.6638], ["O", 0.0712, 0.0937, 0.5302], ["La", 0.7877, 0.3464, 0.6086], ["O", 0.984, 0.2864, 0.5697], ["O", 0.4962, 0.7949, 0.9558], ["Si", 0.7726, 0.1223, 0.6801], ["O", 0.0179, 0.4958, 0.4726], ["La", 0.279, 0.0222, 0.6503], ["Si", 0.3672, 0.3621, 0.4937], ["O", 0.7882, 0.6815, 0.6719], ["O", 0.6578, 0.5395, 0.8093], ["O", 0.2215, 0.1682, 0.7781], ["Si", 0.2709, 0.7495, 0.716], ["O", 0.0245, 0.3697, 0.7437], ["La", 0.8037, 0.5061, 0.7535], ["Si", 0.8734, 0.5701, 0.6573], ["O", 0.398, 0.1961, 0.6376], ["O", 0.1993, 0.4876, 0.7826], ["O", 0.1522, 0.1851, 0.7015], ["O", 0.4252, 0.4636, 0.4629], ["O", 0.2652, 0.4076, 0.5252], ["O", 0.3724, 0.4579, 0.6559], ["La", 0.5167, 0.2991, 0.6837], ["Si", 0.2888, 0.15, 0.8219], ["La", 0.1379, 0.6758, 0.8162], ["Si", 0.3975, 0.7638, 0.5851], ["La", 0.4106, 0.6539, 0.8967], ["O", 0.7814, 0.4444, 0.9632], ["O", 0.2413, 0.5609, 0.9571], ["O", 0.6812, 0.2995, 0.4734], ["O", 0.378, 0.1172, 0.7172], ["La", 0.1624, 0.463, 0.6903], ["O", 0.5227, 0.8356, 0.5906], ["La", 0.423, 0.475, 0.7848], ["Si", 0.5227, 0.6659, 0.7143], ["O", 0.6257, 0.63, 0.882], ["La", 0.7431, 0.789, 0.8212], ["O", 0.974, 0.2728, 0.9512], ["O", 0.155, 0.4709, 0.6119], ["O", 0.7248, 0.8061, 0.4766], ["O", 0.693, 0.3346, 0.5504], ["O", 0.4131, 0.6184, 0.5958], ["Si", 0.0525, 0.9577, 0.514], ["Si", 0.2357, 0.7543, 0.5153], ["La", 0.6076, 0.9154, 0.5247], ["O", 0.7645, 0.9771, 0.6839], ["O", 0.6922, 0.1811, 0.7177], ["O", 0.5799, 0.451, 0.6263], ["O", 0.8986, 0.5493, 0.6085], ["O", 0.8529, 0.1445, 0.8759], ["O", 0.4761, 0.3041, 0.5204], ["Si", 0.9022, 0.924, 0.5886], ["O", 0.1354, 0.1339, 0.9822], ["La", 0.5089, 0.9698, 0.7489], ["O", 0.1698, 0.1619, 0.6002], ["O", 0.6171, 0.1032, 0.4289], ["O", 0.3844, 0.6637, 0.735], ["Si", 0.3778, 0.8934, 0.8314], ["O", 0.0329, 0.6932, 0.9635], ["La", 0.9318, 0.1541, 0.8022], ["O", 0.5659, 0.2223, 0.9673], ["O", 0.9841, 0.042, 0.7436], ["Si", 0.4728, 0.5455, 0.6348], ["Si", 0.4362, 0.3041, 0.8743], ["La", 0.5392, 0.0013, 0.9216], ["O", 0.4742, 0.9372, 0.4655], ["O", 0.6068, 0.6113, 0.4396], ["O", 0.6405, 0.6319, 0.9862], ["O", 0.751, 0.4314, 0.8793], ["O", 0.5891, 0.7938, 0.7199], ["O", 0.8428, 0.7276, 0.762], ["Si", 0.0433, 0.1542, 0.5754], ["Si", 0.127, 0.6209, 0.9325], ["O", 0.3841, 0.0386, 0.8172], ["Si", 0.6656, 0.2159, 0.7671], ["O", 0.5127, 0.4292, 0.8615], ["O", 0.9731, 0.8826, 0.5465], ["O", 0.9403, 0.8323, 0.6248], ["O", 0.7589, 0.9133, 0.5813], ["La", 0.1621, 0.937, 0.8975], ["O", 0.0011, 0.6101, 0.6795], ["O", 0.9772, 0.5337, 0.7984], ["O", 0.0825, 0.9804, 0.6749], ["O", 0.6523, 0.0839, 0.7869], ["O", 0.0612, 0.3254, 0.8254], ["O", 0.3854, 0.3784, 0.9873], ["O", 0.126, 0.1205, 0.4349], ["O", 0.3323, 0.8772, 0.7047], ["O", 0.2271, 0.6707, 0.6768], ["O", 0.7234, 0.0443, 0.9568], ["La", 0.8322, 0.6167, 0.9152], ["O", 0.6209, 0.1146, 0.5232], ["O", 0.3026, 0.9845, 0.9509], ["O", 0.4159, 0.8751, 0.8791], ["O", 0.9155, 0.1655, 0.68], ["O", 0.2871, 0.8297, 0.6086], ["O", 0.1566, 0.7542, 0.7474], ["O", 0.5482, 0.2999, 0.7616], ["O", 0.5774, 0.5413, 0.7308], ["La", 0.7487, 0.2614, 0.9257], ["O", 0.8217, 0.4476, 0.6777], ["Si", 0.6443, 0.5029, 0.8565], ["La", 0.947, 0.818, 0.713], ["La", 0.1197, 0.3175, 0.8942], ["Si", 0.031, 0.0938, 0.7004], ["O", 0.3232, 0.3451, 0.9019], ["O", 0.9643, 0.9537, 0.9065], ["La", 0.1113, 0.698, 0.6172], ["Si", 0.2698, 0.2038, 0.7324], ["O", 0.1866, 0.7168, 0.9017], ["O", 0.3698, 0.7694, 0.5356], ["O", 0.9835, 0.9619, 0.4695], ["O", 0.6997, 0.1853, 0.6432], ["O", 0.4777, 0.8354, 0.8018], ["O", 0.7194, 0.9339, 0.8827], ["O", 0.3088, 0.2579, 0.4652], ["O", 0.7822, 0.2912, 0.7825], ["La", 0.6772, 0.8261, 0.6429], ["O", 0.2344, 0.8651, 0.8306], ["Si", 0.6206, 0.2576, 0.5178], ["O", 0.8708, 0.8523, 0.9855], ["O", 0.2566, 0.6958, 0.4707], ["O", 0.3393, 0.6134, 0.8366]]}, "definitions": "The barrier for holes is the channel's valence edge less the insulator's, and that for electrons is the insulator's conduction edge less the channel's. By our own rule, the glass's valence edge passes over one filled level for every 20 anions, which in oxides usually puts it 0.2 to 0.7 eV under the highest, and with nitrogen can put it further. Its conduction edge passes over up to as many empty levels that are spread over fewer than ten atoms.", "run_times": ["r²SCAN and HSE06 on the channel's crystal in our DFT code (8 atoms): 40 s on 16 vCPUs (AMD EPYC).", "melt, quench and vibrations of the glass with PET-MAD, 6 runs (99 atoms): 2,179 to 2,580 s each on 4 vCPUs (AMD EPYC).", "r²SCAN relaxation of the glass in our DFT code, 6 runs (99 atoms): 121 to 336 s each on 16 vCPUs (AMD EPYC, Intel Xeon).", "levels of the glass in our DFT code, once with HSE06 and twice with dielectric-dependent PBE0, 6 runs (99 atoms): 197 to 767 s each on 16 vCPUs (AMD EPYC, Intel Xeon).", "melt and quench of the insulator on the channel with PET-MAD, 10 runs (225 atoms): 513 to 2,473 s each on 16 vCPUs (AMD EPYC, Intel Xeon).", "r²SCAN relaxation of the stack in our DFT code, 10 runs (225 atoms): 178 to 400 s each on 16 vCPUs (AMD EPYC, Intel Xeon)."]}